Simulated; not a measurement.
{"formula": "Ba2IrTaO6", "space_group": "Fm-3m", "property": "Bader charges", "method": {"name": "r²SCAN, with Bader's analysis of the density", "program": "our DFT code", "known_error": "In our tests on over 100 crystals, our DFT code's and VASP's mean charges of an element differed by 0.01 e in the median, and by about 0.3 e at most, in perchlorates, where our DFT code's match a calculation with all the electrons."}, "notes": ["A Bader charge is not an oxidation state: in a salt it's usually smaller, and in an alloy it also counts how the atoms share the space.", "Our own script averages the atoms' charges, and gives any maximum of the density on a bond between two like atoms of a non-metal or metalloid to those atoms.", "The values leave out spin–orbit coupling.", "The remaining notes are on the crystal's structure and ground state.", "In our tests on compounds of Rh, Ir, Pd, Pt or Au with oxygen or a halogen, the gap in r²SCAN was typically 30 to 50% narrower than HSE06's, which may itself be too wide.", "With spin–orbit coupling a gap in r²SCAN is usually too narrow, so it needn't be nearer the real one than the gap without."], "structure": {"cell": {"a": 8.116}, "sites": [["Ba", "8c", 0.25, 0.25, 0.25], ["Ir", "4a", 0, 0, 0], ["Ta", "4b", 0.5, 0.5, 0.5], ["O", "24e", 0.255, 0, 0]], "relaxed_in": "r²SCAN", "starting_structure": "a calculated one from the Alexandria database"}, "values": {"mean_charges_e": {"Ba": 1.59, "Ir": 1.52, "Ta": 2.91, "O": -1.27}, "mean_basin_volumes_Å3": {"Ba": 20.8, "Ir": 12.9, "Ta": 8.9, "O": 11.7}}, "ground_state": {"method": "r²SCAN", "program": "our DFT code", "energy_above_hull_meV_per_atom": 16, "magnetic_order": "none"}, "run_times": {"this_property": ["Our DFT code, r²SCAN single point with Bader charges (10 atoms, 7×7×7 k-mesh): 9 s on 4 vCPUs (AMD EPYC)."]}}